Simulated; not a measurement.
{"formula": "Ba2ScBi2", "space_group": "Ibam", "property": "electric field gradients and quadrupole couplings", "method": {"name": "r²SCAN+rVV10", "program": "dft", "known_error": "In our tests on 74 crystals, none a known magnet or with a U, 83 quadrupole couplings lay typically 10% from the measured ones, but small ones can be far off, and in four salts with nearly degenerate d orbitals Fe's Mössbauer splittings were mostly 1.6 to 3 times too large."}, "notes": ["The gradients are for atoms at rest. Vzz is the tensor's principal value of largest size. A coupling is the size of eQVzz/h, for the isotope's tabulated quadrupole moment Q (Stone, IAEA, INDC(NDS)-0833, 2021, and for Bi arXiv:2503.19488). The gradients are calculated with harder PAW data than usual, which can change the gradients at elements other than Bi by about a tenth.", "Spin–orbit coupling is left out, which can move the gradients at and beside Bi. In our tests it moved some heavy elements' by next to nothing, and Bi's in Bi₂Se₃ by over half.", "The gradients are those of the magnetic state, whose order, uneven filling of the orbitals or slight distortion can give a site a gradient or an asymmetry that the structure's symmetry forbids. Where it makes a site's atoms differ, the largest is given. An NQR line leaves out the hyperfine field of that order, which would split it.", "The remaining notes are on the crystal's structure and ground state.", "r²SCAN+rVV10 can give a metal moments that are too large, or that the real one lacks, and can choose the wrong order."], "caution": "Some of these results are doubtful; see the notes after them.", "structure": {"cell": {"a": 7.707, "b": 14.613, "c": 7.085}, "sites": [["Ba", "8j", 0.1814, 0.3553, 0], ["Sc", "4a", 0, 0, 0.25], ["Bi", "8j", 0.2203, 0.1131, 0]], "relaxed_in": "r²SCAN+rVV10", "starting_structure": "a calculated one from the Alexandria database"}, "values": {"sites": {"Ba": {"Vzz_1e21_V_per_m2": 2.66, "asymmetry": 0.63, "isotope": "137Ba", "quadrupole_coupling_size_MHz": 15.2, "highest_NQR_line_MHz": 8.08}, "Sc": {"Vzz_1e21_V_per_m2": -2.73, "asymmetry": 0.3, "isotope": "45Sc", "quadrupole_coupling_size_MHz": 14.5, "highest_NQR_line_MHz": 3.08}, "Bi": {"Vzz_1e21_V_per_m2": 18.9, "asymmetry": 0.18, "Vzz_axis": "at 86° to its shortest bond (to Sc)", "isotope": "209Bi", "quadrupole_coupling_size_MHz": 192, "highest_NQR_line_MHz": 32.0}}}, "ground_state": {"method": "r²SCAN+rVV10", "program": "dft", "energy_above_hull_meV_per_atom": 38, "magnetic_order": "antiferromagnetic", "kind_of_order_is_decided_in_this_method": false}, "notes_on_the_results": {"notes": ["By Löwdin's projections, Bi's p orbital along the axis of Vzz holds 1.33 electrons, and the two across it 1.35 each on average. These counts move charge from anions to cations, so they compare only between sites with like neighbours, and to about 0.03 electron. In our tests an imbalance of under 0.2 electron followed the gradient poorly.", "At Ba and Sc, a coarser mesh of k-points may change the gradient by up to a quarter, or by 0.04 × 10²¹ V/m² where it is small.", "The remaining notes are on the crystal's structure and ground state.", "The magnetic order is undecided, since the lowest states are too close to rank with confidence."]}, "run_times": {"this_property": ["r²SCAN+rVV10 single point with electric field gradients, 2 runs (20 atoms, spin-polarised, 800 eV cutoff): 4.8 min (120 k-points) and 22 min (252 k-points) on 16 vCPUs (AMD EPYC).", "r²SCAN+rVV10 single point (20 atoms, 120 k-points, spin-polarised): 95 s on 16 vCPUs (AMD EPYC).", "Together these used 7.5 vCPU-hours."]}}